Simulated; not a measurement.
{"formula": "Ga2AlSb3", "space_group": "I-4m2", "property": "electric field gradients and quadrupole couplings", "method": {"name": "r²SCAN+rVV10", "program": "dft", "known_error": "In our tests on 74 crystals, 83 quadrupole couplings of various elements lay typically 10% from the measured ones, and within 25% four times in five, though small ones can be far off."}, "notes": ["The gradients are for atoms at rest. Vzz is the tensor's principal value of largest size. A coupling is the size of eQVzz/h, for the isotope's tabulated quadrupole moment Q (Stone, IAEA, INDC(NDS)-0833, 2021). A site's number counts its element's sites in the structure's order.", "Spin–orbit coupling is left out, which can move the gradients at and beside Sb. In our tests it moved some heavy elements' by next to nothing, and Bi's in Bi₂Se₃ by over half.", "The remaining notes are on the crystal's structure and ground state.", "Without spin–orbit coupling, a narrow gap in r²SCAN+rVV10 of a compound of Sb, Te, Hg or Tl can be too wide as well as too narrow.", "With spin–orbit coupling a gap in r²SCAN+rVV10 is usually too narrow, so it needn't be nearer the real one than the gap without."], "caution": "Some of these results are doubtful; see the notes after them.", "values": {"sites": {"Ga": {"Vzz_1e21_V_per_m2": -0.27, "asymmetry": 0.98, "isotope": "69Ga", "quadrupole_coupling_size_MHz": 1.1, "highest_NQR_line_MHz": 0.632}, "Al": {"Vzz_1e21_V_per_m2": -0.018, "asymmetry": 0.0, "isotope": "27Al", "quadrupole_coupling_size_MHz": 0.063, "highest_NQR_line_MHz": 0.019}, "Sb1": {"Vzz_1e21_V_per_m2": -0.33, "asymmetry": 0.0, "Vzz_axis": "along c", "isotope": "121Sb", "quadrupole_coupling_size_MHz": 4.34, "highest_NQR_line_MHz": 1.3}, "Sb2": {"Vzz_1e21_V_per_m2": -6.67, "asymmetry": 0.88, "Vzz_axis": "at right angles to c", "isotope": "121Sb", "quadrupole_coupling_size_MHz": 87.6, "highest_NQR_line_MHz": 23.6}}}, "structure": {"cell": {"a": 4.329, "c": 18.37}, "sites": [["Ga", "4e", 0, 0, 0.3328], ["Al", "2a", 0, 0, 0], ["Sb", "2c", 0, 0.5, 0.25], ["Sb", "4f", 0, 0.5, 0.584]], "relaxed_in": "r²SCAN+rVV10", "starting_structure": "a guess, made by putting other elements into another crystal's structure, and relaxing or resizing it with learned potentials"}, "ground_state": {"method": "r²SCAN+rVV10", "program": "dft", "energy_above_hull_meV_per_atom": 3, "magnetic_order": "none"}, "notes_on_the_results": {"notes": ["By Löwdin's projections, Sb1's p orbital along the axis of Vzz holds 1.12 electrons, and the two across it 1.12 each on average; Sb2's p orbital along the axis of Vzz holds 1.20 electrons, and the two across it 1.15 each on average. These counts move charge from anions to cations, so they compare only between sites with like neighbours, and to about 0.03 electron. In our tests an imbalance of under 0.2 electron followed the gradient poorly.", "Where the asymmetry is near 1, Vzz's sign and axis say little."]}, "run_times": {"this_property": ["r²SCAN+rVV10 single point with electric field gradients (6 atoms, 243 k-points): 11 s on 4 vCPUs (AMD EPYC).", "r²SCAN+rVV10 single point (6 atoms, 243 k-points): 21 s on 4 vCPUs (Intel Xeon).", "Together these used 2.1 vCPU-minutes."]}}